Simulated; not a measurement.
{"formula": "Ir4PtAl5", "space_group": "P4/mmm", "property": "plasma frequency and Fermi velocity", "method": {"name": "r²SCAN", "program": "The DFT code and BoltzTraP2 26.3.1", "known_error": "In our tests on 28 metals, its plasma frequencies missed the measured ones by 13% in the median and were mostly too high, most of all in the magnets Fe and FeSn, at 1.7 and 2.6 times the measured."}, "notes": ["BoltzTraP2 interpolated the bands from 952 irreducible k-points. The sums over the Fermi surface are at 300 K, without spin–orbit coupling. The plasma frequency is Drude's, unscreened. All electrons are taken to have one mean free path λ, which isn't calculated. Correlations that make electrons heavier are left out."], "structure": {"cell": {"a": 2.937, "c": 15.818}, "sites": [["Ir", "2g", 0, 0, 0.2076], ["Ir", "2g", 0, 0, 0.4034], ["Pt", "1a", 0, 0, 0], ["Al", "1d", 0.5, 0.5, 0.5], ["Al", "2h", 0.5, 0.5, 0.1077], ["Al", "2h", 0.5, 0.5, 0.305]], "relaxed_in": "r²SCAN", "starting_structure": "a calculated one from the Alexandria database"}, "values": {"plasma_frequency_eV": 4.74, "rms_fermi_velocity_1e5_m_per_s": 8.38, "resistivity_times_mean_free_path_1e-16_ohm_m2": 21.4, "lowest_plasma_frequency_eV": 4.27, "highest_plasma_frequency_eV": 5.57, "resistivity_times_mean_free_path_along_best_axis_1e-16_ohm_m2": 16.6, "resistivity_times_mean_free_path_along_worst_axis_1e-16_ohm_m2": 25.0}, "ground_state": {"method": "r²SCAN", "program": "dft", "energy_above_hull_meV_per_atom": 31, "magnetic_order": "none"}, "notes_on_the_results": {"notes": ["The plasma frequency is 4.27 eV in the ab plane and 5.57 along c, with a root mean square of 4.74. On their own k-mesh, these sums have 0.17 states per eV and atom at the Fermi level.", "The resistivity times λ is 25.0 × 10⁻¹⁶ Ω m² in the ab plane and 16.6 along c, with a harmonic mean of 21.4."]}, "run_times": {"this_property": ["r²SCAN single point with band energies (10 atoms, 507 k-points, bands at 63 k-points): 15 s on 4 vCPUs (AMD EPYC).", "r²SCAN single point with band energies, 6 runs (10 atoms, 507 k-points): from 8 s (bands at 156 k-points) to 17 s (bands at 952 k-points) on 16 vCPUs (AMD EPYC), summing to 62 s.", "BoltzTraP2, band interpolation and Boltzmann transport, 4 runs (10 atoms): from 18 s (8 bands, 63 irreducible k-points) to 25 s (9 bands, 952 irreducible k-points) on 4 vCPUs (AMD EPYC), summing to 89 s.", "Together these used 23 vCPU-minutes."]}}